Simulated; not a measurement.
{"formula": "Sc4PtCu2Al", "space_group": "R-3m", "property": "electric field gradients and quadrupole couplings", "method": {"name": "r²SCAN", "program": "dft", "known_error": "These runs use's own PAW data, which differ from the ground state's."}, "notes": ["The gradients are for atoms at rest. Vzz is the tensor's principal value of largest size. A coupling is the size of eQVzz/h, for the isotope's tabulated quadrupole moment Q (Stone, IAEA, INDC(NDS)-0833, 2021). A site's number counts its element's sites in the structure's order.", "Spin–orbit coupling is left out, which can move the gradients at and beside Pt. In our tests it moved some heavy elements' by next to nothing, and Bi's in Bi₂Se₃ by over half.", "We haven't compared a gradient at Pt with measurement, so the known error doesn't cover it."], "caution": "Some of these results are doubtful; see the notes after them.", "structure": {"cell": {"a": 4.64, "c": 22.923}, "sites": [["Sc", "6c", 0, 0, 0.1201], ["Sc", "6c", 0, 0, 0.3719], ["Pt", "3a", 0, 0, 0], ["Cu", "6c", 0, 0, 0.2391], ["Al", "3b", 0, 0, 0.5]], "relaxed_in": "r²SCAN", "starting_structure": "a calculated one from the Alexandria database"}, "values": {"sites": {"Sc1": {"Vzz_1e21_V_per_m2": -0.8, "asymmetry": 0.0, "isotope": "45Sc", "quadrupole_coupling_size_MHz": 4.24, "highest_NQR_line_MHz": 0.909}, "Sc2": {"Vzz_1e21_V_per_m2": 0.64, "asymmetry": 0.0, "isotope": "45Sc", "quadrupole_coupling_size_MHz": 3.41, "highest_NQR_line_MHz": 0.731}, "Pt": {"Vzz_1e21_V_per_m2": 2.27, "asymmetry": 0.0, "Vzz_axis": "along c (towards a neighbouring Sc)"}, "Cu": {"Vzz_1e21_V_per_m2": 1.19, "asymmetry": 0.0, "isotope": "63Cu", "quadrupole_coupling_size_MHz": 6.34, "highest_NQR_line_MHz": 3.17}, "Al": {"Vzz_1e21_V_per_m2": -0.83, "asymmetry": 0.0, "isotope": "27Al", "quadrupole_coupling_size_MHz": 2.95, "highest_NQR_line_MHz": 0.886}}}, "ground_state": {"method": "r²SCAN", "program": "dft", "energy_above_hull_meV_per_atom": 25, "magnetic_order": "none"}, "notes_on_the_results": {"notes": ["By Löwdin's projections in the DFT code, Pt's d orbitals hold 9.01 electrons, and dxy + dx²−y² − (dxz + dyz)/2 − dz² is +0.01, with z along the axis of Vzz. These counts move charge from anions to cations, so they compare only between sites with like neighbours, and to about 0.03 electron. A positive imbalance makes Vzz more positive, but uneven p orbitals, which aren't counted, often outweigh it.", "The gradient at Pt is what is left of large parts that cancel.", "At Sc1, Sc2, Cu and Al, a coarser mesh of k-points may change the gradient by up to a quarter, or by 0.04 × 10²¹ V/m² where it is small."]}, "run_times": {"this_property": ["r²SCAN single point with electric field gradients (8 atoms, 2,916 k-points): 1.9 min on 4 vCPUs (Intel Xeon).", "r²SCAN single point with electric field gradients on a coarser k-mesh as a check (8 atoms, 1,372 k-points): 52 s on 4 vCPUs (Intel Xeon).", "r²SCAN single point (8 atoms, 784 k-points): 24 s on 4 vCPUs (AMD EPYC).", "Together these used 13 vCPU-minutes."]}}